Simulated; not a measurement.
{"formula": "Ba8Sr3", "space_group": "C2/m", "property": "orbital make-up of the electronic states", "method": {"name": "r²SCAN, with Löwdin's projections of the states", "program": "our DFT code", "known_error": "In our tests on 61 crystals, our DFT code and VASP agreed within 0.05 eV on a centre and 1 point on a share nine times in ten, but another choice of orbitals often changes a share by 10 to 60% of itself, and typically moves a centre by 0.1 eV, or by 0.3 for an early metal's d and 0.7 for a metal's p."}, "notes": ["Our DFT code projects the states on free atoms' orbitals, made orthogonal by Löwdin's method, and our own script averages over energy, so counts and shares are approximate."], "caution": "Some of these results are doubtful; see the notes after them.", "structure": {"cell": {"a": 15.415, "b": 6.938, "c": 13.294, "beta": 93.44}, "sites": [["Ba", "4i", 0.0894, 0, 0.6421], ["Ba", "4i", 0.1832, 0, 0.2688], ["Ba", "4i", 0.2739, 0, 0.9121], ["Ba", "4i", 0.3646, 0, 0.5466], ["Sr", "2a", 0, 0, 0], ["Sr", "4i", 0.4565, 0, 0.1766]], "relaxed_in": "r²SCAN", "starting_structure": "a calculated one from the Alexandria database"}, "values": {"filled_shells": null, "shares_at_the_fermi_level_percent": null}, "ground_state": {"method": "r²SCAN", "program": "our DFT code", "energy_above_hull_meV_per_atom": 0, "magnetic_order": "none", "kind_of_order_is_decided_in_this_method": false}, "notes_on_the_results": {"notes": ["A run for this analysis departs from the ground state's: a moment differs by 0.66 μB. So one of the two isn't converged, or they are in different states. For that reason its figures, which follow, don't count as the crystal's values. Filled states per atom, of the shells that this analysis covers, with their centre, and in brackets their mean energies around the 10% and the 90% mark: Ba 5p, 6.0 electrons at −14.69 eV (−14.88 to −14.56). Energies are from the Fermi level, and states are counted down to −17 eV. A shell may have gaps between its marks, and a little weight in a distant band can pull either one far out.", "A run for this analysis departs from the ground state's: a moment differs by 0.66 μB. So one of the two isn't converged, or they are in different states. For that reason its figures, which follow, don't count as the crystal's values. States at the Fermi level, per eV and per atom of each element: Ba 5d 0.546 and Sr 4d 0.433. So the states there are 67% Ba 5d, 20% Sr 4d and 13% in other orbitals. The d shells of Ba and Sr are wide enough to take in part of their neighbours' states, so their shares can be too high. All the states, of both spins, per eV and atom: 0.594 at the Fermi level. Below it they average 1.092 over 0.3 eV and 1.072 over 1.5 eV, and above it 0.600 and 1.927. Within 1.5 eV of the Fermi level, and averaged over about 0.1 eV, that density is highest (2.69) at +1.15 eV. It is lowest (0.48) at +0.10 eV.", "The remaining notes are on the crystal's structure and ground state.", "The crystal's relaxation moved far from the starting structure.", "No moments are counted, by the atomic spheres and the net moment, but the run that gives the ground state's energy is spin-polarised, which the real crystal may not be. Its spin density's absolute value adds up to 0.60 μB per atom. Other results here may be for a state without spin. A rougher run with a net moment of 1 μB held in the primitive cell lay 13.3 meV per atom lower, so a state with moments probably lies lower.", "In its magnetic order, a distortion shifts atoms by up to 0.02 Å, which is averaged out in the structure that is given."]}, "run_times": {"this_property": ["Our DFT code, r²SCAN single point with density of states, 4 runs (11 atoms, 605-point k-mesh for the density of states, spin-polarised): from 26 min (108 k-points) to 32 min (324 k-points) on 16 vCPUs (AMD EPYC), summing to 1.9 h.", "Of these, the runs added for the analysis of the shells (methods run: r²SCAN) used 15 vCPU-hours.", "Of these, the runs added for the analysis of the Fermi level (methods run: r²SCAN) used 16 vCPU-hours.", "A calculation may also rest on runs that weren't added for it."]}}